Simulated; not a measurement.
{"formula": "CrFe2Rh9", "space_group": "P4/mmm", "property": "orbital make-up of the electronic states", "method": {"name": "r²SCAN, with Löwdin's projections of the states", "program": "our DFT code", "known_error": "In our tests on 61 crystals, our DFT code and VASP agreed within 0.05 eV on a centre and 1 point on a share nine times in ten, but another choice of orbitals often changes a share by 10 to 60% of itself, and typically moves a centre by 0.1 eV, or by 0.3 for an early metal's d and 0.7 for a metal's p."}, "notes": ["Our DFT code projects the states on free atoms' orbitals, made orthogonal by Löwdin's method, and our own script averages over energy, so counts and shares are approximate.", "A shell's centre is the mean energy of the middle 80% of its filled states, over all its element's atoms, and its marks are the means around their 10% and 90% points. Its count includes its share of the bonds, so a formally empty shell has one too.", "Energies are from the Fermi level, and states are counted down to −12 eV, or −17 for Cr 3d. A shell may have gaps between its marks, so its centre is a mean and needn't be a level. Weight in a distant band can pull a mark far out, and the centre too.", "Densities of states are of both spins, and are converged to about 5%, except beside narrow peaks and in dips. Those at the Fermi level are averaged over about 0.1 eV, so beside a steep edge they take in its tail.", "The rest of the states lies in shells that aren't named, such as most elements' outer s, or in no orbital, as between the atoms. Most metals' empty p shells aren't projected on, so their neighbours' counts and shares take in part of that weight.", "The remaining notes are on the crystal's structure and ground state.", "r²SCAN puts the magnetic metals Cr, Fe and Co too low in energy beside many of their compounds, so one that has been made can seem unstable, most of all where that element is among its competing phases.", "r²SCAN can give a metal moments that are too large, or that the real one lacks, and can choose the wrong order."], "structure": {"cell": {"a": 3.775, "c": 11.367}, "sites": [["Cr", "1a", 0, 0, 0], ["Fe", "2g", 0, 0, 0.3355], ["Rh", "1c", 0.5, 0.5, 0], ["Rh", "2e", 0, 0.5, 0.5], ["Rh", "2h", 0.5, 0.5, 0.3325], ["Rh", "4i", 0, 0.5, 0.1657]], "relaxed_in": "r²SCAN", "starting_structure": "a calculated one from the Alexandria database"}, "values": {"filled_shells": {"Cr 3d": {"electrons_per_atom": 4.9, "centre_eV": -2.33, "lower_mark_eV": -4.9, "upper_mark_eV": -0.6}, "Fe 3d": {"electrons_per_atom": 6.4, "centre_eV": -3.57, "lower_mark_eV": -5.4, "upper_mark_eV": -1.0}, "Rh 4d": {"electrons_per_atom": 8.2, "centre_eV": -2.92, "lower_mark_eV": -5.2, "upper_mark_eV": -0.7}}, "states_at_the_fermi_level_per_eV_per_atom": 0.82, "mean_states_per_eV_per_atom_in_ranges_from_the_fermi_level": {"−1.5 to 0 eV": 1.36, "−0.3 to 0 eV": 0.92, "0 to 0.3 eV": 0.79, "0 to 1.5 eV": 0.98}, "shares_at_the_fermi_level_percent": {"Rh 4d": 73, "Fe 3d": 9, "Cr 3d": 9, "the rest": 10}, "states_at_the_fermi_level_per_eV_per_atom_of_its_element": {"Cr 3d": 0.84, "Fe 3d": 0.44, "Rh 4d": 0.8}}, "ground_state": {"method": "r²SCAN", "program": "our DFT code", "energy_above_hull_meV_per_atom": 9, "magnetic_order": "ferrimagnetic"}, "notes_on_the_results": {"notes": ["Within 1.5 eV of the Fermi level the density of states, per eV and atom and averaged over about 0.1 eV, is highest (1.71) at −1.10 eV. Within 1.5 eV of the Fermi level it is lowest (0.77) at +0.10 eV."]}, "run_times": {"this_property": ["Our DFT code, r²SCAN single point with density of states (12 atoms, 300 k-points, 1,734-point k-mesh for the density of states, spin-polarised): 48 s on 16 vCPUs (AMD EPYC)."]}}